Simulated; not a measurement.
{"reaction": "CuCp(PF3) → CuCp + PF3", "what": "Loss of PF3 from (cyclopentadienyl)(trifluorophosphine)copper as a neutral molecule, in the gas", "ligands": {"Cp": "cyclopentadienyl", "PF3": "trifluorophosphine"}, "about": "Each species is calculated as one uncharged molecule in vacuum, in its lowest form found, whatever its form in a real solid, liquid or vapour. Molecules are chosen to fill series, and some have never been made.", "series": ["Loss of L from CuCpL as a neutral molecule, in the gas", "Loss of PF3 from Cu(PF3)Z as a neutral molecule, in the gas"], "method": {"program": "The DFT code, in Gaussian basis sets, with all electrons and scalar relativity (X2C).", "structures": "Shapes, conformers and spins were searched with the learned potential OrbMol-v2. The lowest few of each spin were then relaxed in PBE0-D3(BJ), which also gave the harmonic vibrations. That used x2c-TZVPPall on C and H, and the energies' basis on other atoms.", "energies": "Single points on those structures, each with a search for lower electronic states, in x2c-TZVPPall (quadruple zeta from K on) with added diffuse functions, and with no counterpoise correction. Open shells are unrestricted, and so is a singlet where that lowers it. Each species has the spin that is lowest in ωB97M-V, which is the main method. ωB97M(2) is a double hybrid. Its second-order term can fail badly for a partly filled d shell, above all in the first row.", "CCSD(T)": "On restricted Hartree–Fock orbitals, in x2c-TZVPPall, plus MP2's change on going to x2c-QZVPPall with added diffuse functions. Hf to Hg instead have cc-pwCVTZ-PP and cc-pwCVQZ-PP, with core potentials. The valence is correlated, with any shells just under it, and the rest is frozen. It isn't extrapolated to a complete basis.", "thermal_terms": "An ideal gas at 1 bar, of rigid rotors with PBE0-D3(BJ)'s unscaled harmonic vibrations. The entropy of modes under about 100 cm⁻¹ is damped by Grimme's formula. Only one conformer counts, so entropies and free energies of floppy molecules are rough. All the methods share these terms, and the spin–orbit shift.", "charges_and_bond_orders": "Intrinsic charges and spin populations come from the DFT code's own form of intrinsic atomic orbitals, and bond orders are Wiberg–Mayer indices in similar orbitals.", "spin_orbit_coupling": "Only degenerate radicals' first-order lowering is counted, from their PBE0 orbitals, or for a free atom from the DFT code's built-in PBE atom."}, "check_against_measurements": "On 25 measured binding enthalpies of neutral ligands (mostly CO on transition metals, and amines and ethers on group 13), ωB97M-V is off by a mean of 13 kJ/mol (12%), and misses the marks that were set beforehand. Its changes between like molecules are 52% off, and 23 of the 27 clear ones have the right sign. The other methods' mean errors are PBE0-D3(BJ) 14% (a miss), r²SCAN-D4 17% (a miss), ωB97M(2) 27% (a miss), CCSD(T) 9.9% on 18. CCSD(T)'s leaves out 2 cases with a free Cu atom or opposed spins, withheld by a rule made after this check showed that such values can be far off.", "check_of_the_search": "Of 139 random reactions that were searched again, with 2.5 times the effort and other random starts, 0 of 263 species and 2 of 32 saddles came out over 4 kJ/mol lower. The largest fall in a barrier was 41 kJ/mol (13%). The reaction enthalpies moved by a mean of 0.1 kJ/mol (0.04%). That leaves out 1 whose repeat hadn't ended.", "doubts": ["Some of these results are doubtful; see the notes after them."], "products_less_reactants": {"enthalpy_at_298_K_kJ_per_mol": {"ωB97M-V": 168.6, "PBE0-D3(BJ)": 189.3, "r²SCAN-D4": 232.9, "ωB97M(2)": 212.7, "CCSD(T)": 195.1}, "agreement": "The 5 values agree on its sign. They span 64 kJ/mol, or 38% of ωB97M-V's.", "its_parts_kJ_per_mol": {"ωB97M-V electronic energy": 177.2, "spin–orbit shift": 0.0, "PBE0-D3(BJ) zero-point energy": -8.7, "heating to 298 K": 0.1}, "PBE0-D3(BJ)_entropy_at_298_K_J_per_mol_K": 165, "ωB97M-V_Gibbs_energy_at_1_bar_kJ_per_mol": {"298 K": 120, "500 K": 84, "700 K": 49}, "D3(BJ)_dispersion's_part_of_PBE0's_value_kJ_per_mol": 10.3}, "the_broken_bond_in_PBE0-D3(BJ)": {"ligand": "PF3", "distances_Å": {"Cu–P": 2.044}, "bond_order": 0.72, "relaxed_force_constant_N_per_m": 233, "ligand's_intrinsic_charge_e": 0.04, "ligand's_Bader_charge_e": 0.03, "electronic_energy_to_part_the_unrelaxed_fragments_kJ_per_mol": 200, "their_relaxation_afterwards_kJ_per_mol": {"the rest": -1, "the ligand": -1}}, "ceilings_on_the_rate": {"method": "A rough ceiling, as no path was searched: the equilibrium constant, times the rate at which the two products would rejoin if every collision of hard spheres 5 Å across did so, and at most kT/h. A barrier to rejoining, a change of spin or the need to line up makes the real rate lower, perhaps by powers of ten. It's the forward rate alone, in the high-pressure limit, so a small molecule at a reactor's pressure can be far slower, and a surface far faster. The rates aren't checked against measurements, and an error of 10 kJ/mol changes one 8-fold at 300 °C. The methods share their entropies, whose error can be tenfold too, and isn't in the spread.", "200 °C": {"log10_of_the_rate_per_s": {"ωB97M-V": -0.1, "PBE0-D3(BJ)": -2.3, "r²SCAN-D4": -7.2, "ωB97M(2)": -4.9, "CCSD(T)": -3.0}, "spread_across_methods_in_powers_of_ten": 7.1, "in_ωB97M-V": {"set_by": "the products' parting", "ΔH_kJ_per_mol": 167, "log10_of_the_prefactor_of_exp(−ΔH/RT)_per_s": 18.3}}, "300 °C": {"log10_of_the_rate_per_s": {"ωB97M-V": 3.2, "PBE0-D3(BJ)": 1.3, "r²SCAN-D4": -2.7, "ωB97M(2)": -0.8, "CCSD(T)": 0.8}, "spread_across_methods_in_powers_of_ten": 5.9, "in_ωB97M-V": {"set_by": "the products' parting", "ΔH_kJ_per_mol": 165, "log10_of_the_prefactor_of_exp(−ΔH/RT)_per_s": 18.3}}, "400 °C": {"log10_of_the_rate_per_s": {"ωB97M-V": 5.5, "PBE0-D3(BJ)": 3.9, "r²SCAN-D4": 0.5, "ωB97M(2)": 2.1, "CCSD(T)": 3.4}, "spread_across_methods_in_powers_of_ten": 5.0, "in_ωB97M-V": {"set_by": "the products' parting", "ΔH_kJ_per_mol": 164, "log10_of_the_prefactor_of_exp(−ΔH/RT)_per_s": 18.2}}}, "species": [{"species": "CuCp(PF3)", "name": "(cyclopentadienyl)(trifluorophosphine)copper", "formula": "C5H5CuF3P", "spin": "singlet", "starts_relaxed": {"by the learned potential": 40, "by DFT, until clearly higher": 1}, "in_PBE0-D3(BJ)": {"bonds_to_the_centre": [{"ligand": "Cp", "count": 1, "binds": "by 5 of its 5 possible donor atoms", "distances_Å": {"Cu–C": [2.163, 2.163, 2.163, 2.163, 2.163]}, "sum_of_those_bonds'_orders": 0.51, "ligand's_intrinsic_charge_e": -0.8}, {"ligand": "PF3", "count": 1, "distances_Å": {"Cu–P": 2.044}, "bond_order": 0.72, "relaxed_force_constant_N_per_m": 233, "ligand's_intrinsic_charge_e": 0.04}], "angles_degrees": {"Cp–Cu–P": [180]}, "centre's_charge_e": {"intrinsic": 0.76, "Bader": 0.41}, "dipole_moment_D": 0.09, "highest_filled_level_eV": -6.45, "orbital_gap_eV": 5.69, "zero_point_energy_kJ_per_mol": 247.6, "entropy_at_298_K_J_per_mol_K": 412, "strongest_harmonic_infrared_bands_[cm⁻¹,km/mol]": [[371, 41], [531, 93], [803, 128], [896, 302], [905, 551]], "atoms_Å": "Cu 0.000 0.000 0.000; C 0.846 0.823 1.812; C 0.073 -0.322 2.137; C 0.648 -1.440 1.479; C 1.775 -0.986 0.746; C 1.897 0.413 0.952; H 0.674 1.827 2.169; H -0.789 -0.342 2.785; H 0.298 -2.459 1.537; H 2.433 -1.599 0.150; H 2.665 1.050 0.541; F -1.337 -0.756 -2.713; P -1.195 0.347 -1.621; F -2.710 0.636 -1.400; F -0.874 1.548 -2.560"}}, {"species": "CuCp", "name": "(cyclopentadienyl)copper", "formula": "C5H5Cu", "spin": "singlet", "spins_tried": ["singlet", "triplet"], "starts_relaxed": {"by the learned potential": 30, "by DFT, until clearly higher": 2}, "in_PBE0-D3(BJ)": {"bonds_to_the_centre": [{"ligand": "Cp", "count": 1, "binds": "by 5 of its 5 possible donor atoms", "distances_Å": {"Cu–C": [2.158, 2.158, 2.158, 2.159, 2.159]}, "sum_of_those_bonds'_orders": 0.66, "ligand's_intrinsic_charge_e": -0.9}], "centre's_charge_e": {"intrinsic": 0.89, "Bader": 0.54}, "dipole_moment_D": 2.35, "highest_filled_level_eV": -5.68, "orbital_gap_eV": 3.53, "zero_point_energy_kJ_per_mol": 216.4, "entropy_at_298_K_J_per_mol_K": 303, "strongest_harmonic_infrared_bands_[cm⁻¹,km/mol]": [[305, 9], [762, 11], [784, 159], [1019, 61], [3254, 8]], "atoms_Å": "Cu 0.000 0.000 0.000; C 1.941 -0.126 0.936; C 1.049 -1.031 1.579; C 0.610 -1.978 0.611; C 1.230 -1.658 -0.630; C 2.053 -0.514 -0.429; H 2.477 0.681 1.412; H 0.791 -1.030 2.627; H -0.038 -2.820 0.797; H 1.134 -2.216 -1.549; H 2.689 -0.052 -1.169"}}, {"species": "PF3", "name": "phosphorus trifluoride", "formula": "F3P", "smiles": "FP(F)F", "spin": "singlet"}], "notes_on_the_results": {"doubts": ["ωB97M-V's reaction energy is 26 kJ/mol below CCSD(T)'s 204 (both electronic), so the main value is unsure."]}, "run_times": ["search over shapes, conformers and spins, with the learned potential OrbMol-v2, 3 runs (4 to 15 atoms): 13 to 105 s each on 4 vCPUs (AMD EPYC).", "PBE0-D3(BJ) relaxations and vibrations, in the DFT code (15 atoms): 244 s on 8 vCPUs (AMD EPYC).", "single points in four functionals, with PBE0's charges and bond orders, in the DFT code (15 atoms): 170 s on 8 vCPUs (AMD EPYC).", "PBE0-D3(BJ) relaxations and vibrations, in the DFT code, 2 runs (4 to 11 atoms): 23 to 204 s each on 4 vCPUs (AMD EPYC).", "single points in four functionals, with PBE0's charges and bond orders, in the DFT code, 2 runs (4 to 11 atoms): 13 to 638 s each on 4 vCPUs (AMD EPYC).", "CCSD(T) in a triple-zeta basis, and MP2 in a quadruple-zeta one, in the DFT code, 2 runs (11 to 15 atoms): 72 to 765 s each on 16 vCPUs (AMD EPYC).", "CCSD(T) in a triple-zeta basis, and MP2 in a quadruple-zeta one, in the DFT code (4 atoms): 8 s on 4 vCPUs (AMD EPYC).", "PBE0-D3(BJ) single points of the two unrelaxed fragments, in the DFT code (11 atoms): 39 s on 4 vCPUs (AMD EPYC)."]}